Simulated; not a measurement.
{"formula": "Sr5Zn2Al", "space_group": "I4/mcm", "property": "Bader charges", "method": {"name": "r²SCAN, with Bader's analysis of the density", "program": "our DFT code", "known_error": "In our tests on over 100 crystals, our DFT code's and VASP's mean charges of an element differed by 0.01 e in the median, and by about 0.3 e at most, in perchlorates, where our DFT code's match a calculation with all the electrons."}, "notes": ["Sites are numbered by element in the order of the structure's list, and are given only where an element's atoms differ by 0.05 e or more.", "A Bader charge is not an oxidation state: in a salt it's usually smaller, and in an alloy it also counts how the atoms share the space.", "Our own script averages the atoms' charges, and gives any maximum of the density on a bond between two like atoms of a non-metal or metalloid to those atoms.", "Electrons between the atoms, as in an electride, count as an atom's unless the density has a maximum there."], "caution": "The crystal's structure or ground state is in some doubt; see the notes after the results.", "values": {"mean_charges_e": {"Sr": 1.18, "Zn": -1.51, "Al": -2.87}, "charges_of_unlike_sites_e": {"Sr1": 1.11, "Sr2": 1.19}, "mean_basin_volumes_Å3": {"Sr": 26.3, "Zn": 43.2, "Al": 73.3}}, "structure": {"cell": {"a": 8.281, "c": 16.996}, "sites": [["Sr", "4c", 0, 0, 0], ["Sr", "16l", 0.1806, 0.6806, 0.1468], ["Zn", "8h", 0.3963, 0.8963, 0], ["Al", "4a", 0, 0, 0.25]], "relaxed_in": "r²SCAN", "starting_structure": "a calculated one from the Alexandria database"}, "ground_state": {"method": "r²SCAN", "program": "our DFT code", "energy_above_hull_meV_per_atom": 12, "magnetic_order": "ferromagnetic", "kind_of_order_is_decided_in_this_method": false}, "notes_on_the_results": {"notes": ["The remaining notes are on the crystal's structure and ground state.", "The magnetic order is undecided, since no order with opposed spins was tried. DFT often gives a metal weak moments that the real one lacks, so this one's may not be real."]}, "run_times": {"this_property": ["Our DFT code, r²SCAN single point with Bader charges, 2 runs (16 atoms, 147 k-points, spin-polarised): 44 to 68 s each on 16 vCPUs."]}}